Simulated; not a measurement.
{"formula": "FePt", "space_group": "P4/mmm", "property": "sound speeds, the Debye temperature, and rough estimates of the thermal conductivity", "method": {"name": "Christoffel's equation for sound, starting from the crystal as relaxed in BLYP", "program": "dft", "run_in": "BLYP", "by_quantity": ["Debye temperature, longitudinal speed of sound, transverse speed of sound: BLYP, from the elastic constants"], "in_general": "The elastic constants, from strained cells in the ground state's own method, give the speeds and the Debye temperature. Cahill's model gives the conductivity of a glass, and Slack's formula a rough one for the crystal, with no scattering calculated and the anharmonicity guessed from Poisson's ratio. In our test on 51 measured crystals, with r²SCAN's elastic constants, Slack's was typically off by a factor of 2.6, either way. The ground state's own program gives the stresses. Our own scripts fit the elastic constants to them, and apply the published formulas."}, "structure": {"cell": {"a": 2.78, "c": 3.826}, "sites": [["Fe", "1a", 0, 0, 0], ["Pt", "1d", 0.5, 0.5, 0.5]], "relaxed_in": "BLYP", "starting_structure": "a measured one from the Crystallography Open Database"}, "values": {"longitudinal_sound_speed_of_a_polycrystal_in_km/s": 4.36, "shear_sound_speed_of_a_polycrystal_in_km/s": 2.25, "Debye_mean_of_the_sound_speeds_in_km/s": 2.5, "highest_sound_speed_in_any_direction_in_km/s": 4.63, "lowest_sound_speed_in_any_direction_in_km/s": 1.74, "acoustic_impedance_of_a_polycrystal_in_MRayl": 61.4, "Debye_temperature_from_the_elastic_constants_in_K": 304, "least_lattice_thermal_conductivity_at_300_K_by_Cahill's_model_in_W/(m_K)": 0.76, "lattice_thermal_conductivity_at_300_K_by_Slack's_formula_in_W/(m_K)": null}, "notes_on_the_results": {"notes": ["Sound, from the elastic constants by the DFT code's BLYP: in a polycrystal 4.36 km/s lengthwise and 2.25 in shear, from a bulk modulus of 172 GPa, a shear modulus of 71.5 GPa and a density of 14.09 g/cm³. Its acoustic impedance is 61.4 MRayl.", "The three waves' speeds in km/s are 4.63, 2.39 and 1.74 along a; 4.27, 2.39 and 2.39 along c. Over all directions they range from 1.74 to 4.63.", "Debye temperature: 304 K, from a mean speed of 2.50 km/s, which is over the single crystal's directions and weights the slowest waves most.", "Cahill's model gives 0.76 W/(m K) at 300 K for the conductivity that its lattice would have as a glass, which is roughly the least that it could have.", "In BLYP it is a metal, whose electrons carry and scatter heat, so Slack's estimate is left out."]}, "run_times": {"this_calculation": ["BLYP relaxation in a fixed cell for the elastic constants, 5 runs (2 atoms, 17,661 k-points, spin-polarised, 1 step): 12 to 76 s each on 16 vCPUs, summing to 3.4 min."]}}